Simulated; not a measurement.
{"formula": "Pd8Ge2Si", "space_group": "C2/m", "property": "band gap", "method": {"name": "HSE06, without phonons or spin–orbit coupling", "program": "dft", "known_error": "In our tests HSE06 closed several narrow gaps, of up to 0.3 eV, and an optical one of 0.75 eV. A zero can also be false where the real crystal has a lower symmetry."}, "structure": {"cell": {"a": 14.801, "b": 4.094, "c": 5.676, "beta": 107.96}, "sites": [["Pd", "4i", 0.0936, 0, 0.4399], ["Pd", "4i", 0.1605, 0, 0.9669], ["Pd", "4i", 0.2942, 0, 0.694], ["Pd", "4i", 0.4749, 0, 0.2179], ["Ge", "4i", 0.3212, 0, 0.2969], ["Si", "2a", 0, 0, 0]], "relaxed_in": "r²SCAN", "starting_structure": "a calculated one from the Alexandria database"}, "values": {"band_gap_eV": 0.0}, "ground_state": {"method": "r²SCAN", "program": "dft", "energy_above_hull_meV_per_atom": 27, "band_gap_eV": 0.0, "magnetic_order": "none"}, "run_times": {"this_property": ["HSE06 single point with band energies (11 atoms, 135 k-points, bands at 10 k-points): 34 s on 16 vCPUs (AMD EPYC)."]}}